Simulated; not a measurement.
{"formula": "LaPdAuSn2", "space_group": "P2_1/m", "property": "orbital make-up of the electronic states", "method": {"name": "r²SCAN, with Löwdin's projections of the states", "program": "our DFT code", "known_error": "In our tests on 61 crystals, our DFT code and VASP agreed within 0.05 eV on a centre and 1 point on a share nine times in ten, but another choice of orbitals often changes a share by 10 to 60% of itself, and typically moves a centre by 0.1 eV, or by 0.3 for an early metal's d and 0.7 for a metal's p."}, "notes": ["Our DFT code projects the states on free atoms' orbitals, made orthogonal by Löwdin's method, and our own script averages over energy, so counts and shares are approximate.", "A shell's centre is the mean energy of the middle 80% of its filled states, over all its element's atoms, and its marks are the means around their 10% and 90% points. Its count includes its share of the bonds, so a formally empty shell has one too.", "Energies are from the Fermi level, and states are counted down to −12 eV, or −17 for La 5d, Sn 5s and Sn 5p. A shell may have gaps between its marks, so its centre is a mean and needn't be a level. Weight in a distant band can pull a mark far out, and the centre too.", "Densities of states are of both spins, and are converged to about 5%, except beside narrow peaks and in dips. Those at the Fermi level are averaged over about 0.1 eV, so beside a steep edge they take in its tail.", "The rest of the states lies in shells that aren't named, such as most elements' outer s, or in no orbital, as between the atoms. Most metals' empty p shells aren't projected on, so their neighbours' counts and shares take in part of that weight.", "The d shell of La is wide enough to take in part of the neighbours' states, so its weight in the filled states and at the Fermi level can be too high.", "The f shell of La is empty in the free atom, so its count is mixed in from other states, and its weight in the filled states and at the Fermi level depends much on the projection.", "These states are calculated without spin–orbit coupling, which would split Au 5d and Sn 5p."], "values": {"filled_shells": {"La 5d": {"electrons_per_atom": 2.1, "centre_eV": -2.24, "lower_mark_eV": -6.9, "upper_mark_eV": -0.3}, "La 4f": {"electrons_per_atom": 0.2, "centre_eV": -1.59, "lower_mark_eV": -5.0, "upper_mark_eV": -0.2}, "Pd 4d": {"electrons_per_atom": 9.3, "centre_eV": -3.63, "lower_mark_eV": -4.9, "upper_mark_eV": -2.2}, "Au 5d": {"electrons_per_atom": 9.6, "centre_eV": -4.93, "lower_mark_eV": -6.0, "upper_mark_eV": -3.5}, "Sn 5s": {"electrons_per_atom": 1.4, "centre_eV": -7.73, "lower_mark_eV": -9.6, "upper_mark_eV": -2.4}, "Sn 5p": {"electrons_per_atom": 2.8, "centre_eV": -3.02, "lower_mark_eV": -6.1, "upper_mark_eV": -0.6}}, "states_at_the_fermi_level_per_eV_per_atom": 0.37, "mean_states_per_eV_per_atom_in_ranges_from_the_fermi_level": {"−1.5 to 0 eV": 0.53, "−0.3 to 0 eV": 0.41, "0 to 0.3 eV": 0.41, "0 to 1.5 eV": 0.4}, "shares_at_the_fermi_level_percent": {"Sn 5p": 36, "La 5d": 30, "Pd 4d": 10, "La 4f": 6, "Sn 5s": 5, "Au 5d": 4, "the rest": 8}, "states_at_the_fermi_level_per_eV_per_atom_of_its_element": {"La 5d": 0.55, "La 4f": 0.11, "Pd 4d": 0.18, "Au 5d": 0.082, "Sn 5s": 0.05, "Sn 5p": 0.33}}, "structure": {"cell": {"a": 4.662, "b": 4.652, "c": 10.811, "beta": 90.6}, "sites": [["La", "2e", 0.2418, 0.25, 0.2464], ["Pd", "2e", 0.2505, 0.25, 0.6219], ["Au", "2e", 0.7748, 0.25, 0.0004], ["Sn", "2e", 0.2724, 0.25, 0.8615], ["Sn", "2e", 0.7483, 0.25, 0.5002]], "relaxed_in": "r²SCAN", "starting_structure": "a calculated one from the Open Quantum Materials Database"}, "ground_state": {"method": "r²SCAN", "program": "our DFT code", "energy_above_hull_meV_per_atom": 0, "magnetic_order": "none"}, "notes_on_the_results": {"notes": ["Within 1.5 eV of the Fermi level the density of states, per eV and atom and averaged over about 0.1 eV, is highest (0.85) at the upper end of that range. Within 1.5 eV of the Fermi level it is lowest (0.30) at +0.80 eV."]}, "run_times": {"this_property": ["Our DFT code, r²SCAN single point with density of states (10 atoms, 256 k-points, 1,176-point k-mesh for the density of states): 82 s on 16 vCPUs (Intel Xeon)."]}}